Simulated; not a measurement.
{"material": "amorphous Zn₆₃Ga₃₇ oxide", "nominal_atomic_percent": {"Ga": 16.93, "O": 54.23, "Zn": 28.83}, "how_its_cells_were_made": "The learned potential PET-MAD-S 1.6 cooled 6 melts of about 99 atoms (starting temperature 2800 to 3400 K) at 62 to 74 K/ps, with its pressure corrected to DFT's, to 45% of their starting temperature, and then to 300 K in a few ps. VASP, in r²SCAN+rVV10 without spin, then relaxed each glass's atoms and volume at 0 K. Springs kept the hot anions from pairing. So fast a quench leaves more disorder than a real glass has, and the composition may really crystallise or unmix.", "cell": "Number 2 of 6. One cell's values scatter about the glass's.", "atoms_in_the_cell": {"Ga": 18, "O": 56, "Zn": 29}, "structure": {"method": "A learned potential's quench, last relaxed in r²SCAN+rVV10 by our DFT code.", "cubic_cell_side_angstrom": 10.87, "positions_angstrom": {"Ga": [[4.23, 0.83, 3.03], [9.41, 1.88, 0.97], [2.59, 5.99, 2.22], [5.56, 10.51, 5.36], [5.57, 6.45, 10.61], [6.66, 4.87, 1.92], [3.99, 8.0, 8.31], [0.57, 4.32, 0.11], [2.45, 9.85, 6.05], [10.12, 9.79, 2.09], [6.68, 8.9, 10.48], [2.34, 2.07, 9.31], [4.52, 3.86, 3.99], [5.24, 1.61, 8.2], [7.0, 10.52, 2.05], [0.84, 4.96, 4.9], [0.5, 7.88, 4.16], [0.16, 0.98, 7.13]], "O": [[4.93, 5.16, 9.56], [2.6, 3.66, 8.4], [9.54, 10.82, 7.26], [2.07, 5.41, 0.49], [4.94, 8.15, 9.97], [5.89, 0.5, 6.96], [6.73, 8.66, 1.56], [2.02, 3.73, 5.61], [0.03, 4.28, 9.26], [4.28, 10.12, 2.03], [10.19, 5.9, 0.47], [6.26, 3.79, 3.34], [10.33, 4.08, 4.09], [7.65, 9.52, 9.0], [0.21, 5.7, 6.54], [10.54, 0.59, 1.55], [6.61, 2.07, 9.36], [6.08, 0.35, 3.61], [2.75, 6.64, 8.26], [8.23, 4.59, 8.59], [1.1, 0.87, 8.71], [8.77, 7.64, 7.23], [3.87, 10.09, 4.92], [7.74, 2.17, 5.42], [9.23, 1.6, 10.04], [5.32, 7.77, 7.08], [4.75, 5.0, 5.43], [5.32, 6.05, 1.52], [2.4, 1.42, 2.8], [4.72, 1.91, 1.39], [6.42, 10.74, 0.19], [10.32, 2.7, 7.02], [9.57, 7.54, 4.15], [1.45, 0.56, 5.87], [6.49, 7.43, 4.12], [0.36, 8.42, 8.93], [1.82, 2.65, 0.12], [10.31, 3.43, 1.28], [2.3, 10.26, 0.2], [3.23, 4.37, 2.82], [4.24, 2.12, 4.52], [8.03, 4.94, 5.77], [0.8, 9.14, 2.85], [2.96, 9.47, 7.82], [1.16, 6.19, 3.53], [7.76, 1.57, 1.79], [9.59, 8.69, 0.73], [1.35, 8.37, 5.73], [7.19, 4.1, 0.34], [3.34, 7.58, 2.49], [5.3, 3.29, 7.39], [7.18, 9.68, 5.74], [8.56, 10.09, 3.02], [7.36, 7.0, 10.47], [8.18, 5.8, 2.45], [3.93, 1.14, 9.38]], "Zn": [[7.16, 2.04, 3.6], [2.56, 9.25, 1.94], [8.57, 5.34, 10.36], [9.43, 3.04, 8.84], [8.31, 7.46, 1.47], [2.21, 1.95, 4.7], [1.11, 7.29, 7.39], [8.13, 6.2, 4.37], [5.25, 7.84, 2.57], [8.13, 8.8, 4.39], [1.68, 9.92, 9.28], [0.86, 4.09, 7.53], [7.06, 8.48, 7.35], [10.68, 7.54, 10.51], [7.78, 0.48, 9.56], [4.29, 0.12, 0.23], [3.11, 2.98, 1.52], [9.91, 4.93, 2.41], [9.55, 9.1, 8.17], [6.56, 3.74, 6.03], [9.05, 5.8, 7.24], [2.99, 5.25, 9.59], [6.37, 2.27, 0.46], [9.28, 3.34, 5.47], [7.9, 0.53, 6.47], [5.39, 6.79, 5.49], [3.63, 4.12, 6.79], [1.47, 0.88, 1.17], [6.4, 4.06, 9.02]]}}, "density": {"method": "The volume that VASP's r²SCAN+rVV10 gave after the learned potential's quench.", "known_error": "It was 4% from the measured density (root mean square) in 45 oxide glasses and dense films.", "g_per_cm3": 5.23}, "thermal_conductivity": {"method": "Calculated by the harmonic theory of Allen and Feldman, in r²SCAN+rVV10 without spin, by our plane-wave PAW DFT code. That relaxed the cell's atoms again at its volume, to 0.003 eV/Å, and found its force constants by perturbation theory, at 500 eV and Γ. They were interpolated to 4×4×4 wavevectors, with the long-ranged forces of the Born charges. A mode's diffusivity sums its couplings to the others by the heat flux, and we gave that sum's delta function a Gaussian's standard deviation of 0.93 meV, which is four spacings of the lower half of the modes. The modes have Bose–Einstein statistics, and the structure is frozen at every temperature. Anharmonicity, the long free paths of sound waves, any electrons' heat and a film's interfaces are left out.", "known_error": "It usually reads low, and it failed its check on films. For about 55 bulk oxide glasses at room temperature, it gave a median 0.8 of the measured value, and 0.65 to 1.1 for eight in ten. About a quarter of those were measured as diffusivities, which we multiplied by our own heat capacities. For 19 oxide and nitride films the median was 0.8 too, but that range was 0.5 to 1.6, and it predicted the changes between one laboratory's films no better than assuming none. In–Zn and In–Ga–Zn oxides read 0.45 to 0.75, and no oxide of Hf or Zr could be checked. Other temperatures are nearly unchecked, and the cold values can be much lower still, as Si₃N₄'s was at 100 K.", "at_300_k_w_per_m_k": 0.8, "along_x_y_and_z_at_300_k_w_per_m_k": [0.814, 0.794, 0.793], "by_temperature_w_per_m_k": {"100 K": 0.491, "150 K": 0.622, "200 K": 0.706, "250 K": 0.762, "300 K": 0.8, "400 K": 0.847, "500 K": 0.872, "600 K": 0.888}}, "dielectric_response": {"method": "Perturbation theory in r²SCAN+rVV10 by our DFT code, on a shifted 2×2×2 mesh, with the ions' part from the harmonic modes at Γ. One soft mode can dominate that part in a cell.", "known_error": "These weren't themselves checked against measurements. In 356 oxide cells both constants were a median 2% above those of a method in VASP, whose static constant erred by about 25% against measured oxides. That one was 1.6 to 1.8 times too high for five of nine films with much La or Zr, and only 0.4 to 0.6 of the four highest measured constants, those of Nb₂O₅, SrTa₂O₆, LaLuO₃ and a bismuth borate.", "electronic_dielectric_constant": 3.79, "static_dielectric_constant": 11.4, "mean_born_charges_e": {"Ga": 2.83, "O": -1.99, "Zn": 2.08}}, "run_times": ["r²SCAN+rVV10 relaxation, perturbation theory with a field and Allen–Feldman sums in our DFT code (103 atoms): 591 s on 16 vCPUs (AMD EPYC)."]}